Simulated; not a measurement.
{"formula": "Na6O(AsO4)Cl", "space_group": "F-43m", "property": "refractive index and optical absorption", "method": {"name": "r²SCAN by independent particles, moved to HSE06's gap, without excitons, local fields, phonons or spin–orbit coupling", "program": "dft", "known_error": "In our tests on 54 crystals with direct gaps over 1.2 eV, it missed the refractive index measured below the gap by 3% on average, while Abbe numbers were about a quarter too high, and absorption near the edge was often only half the measured."}, "notes": ["The onsets share the error of HSE06's gap. In our tests on 150 semiconductors to which it gave 1 to 4 eV, HSE06 missed the measured gap by 0.3 eV on average, and was up to about 1 eV too narrow in ionic ones.", "The remaining notes are on the crystal's structure and ground state.", "The gap in r²SCAN is typically 20 to 30% too narrow, by our tests."], "structure": {"cell": {"a": 9.506}, "sites": [["Na", "24f", 0.235, 0, 0], ["As", "4c", 0.25, 0.25, 0.25], ["O", "4a", 0, 0, 0], ["O", "16e", 0.353, 0.353, 0.353], ["Cl", "4d", 0.75, 0.75, 0.75]], "relaxed_in": "r²SCAN", "starting_structure": "a calculated one, made by putting other elements into a structure from the Materials Project or the Crystallography Open Database and relaxing it with the learned potential PET-OMat"}, "values": {"refractive_index_at_long_wavelengths": 1.55, "electronic_permittivity": 2.42, "refractive_index_at_589_nm": 1.58, "abbe_number": 30, "onset_of_direct_absorption_at_1_per_μm_eV": 3.71, "onset_above_band_gap_eV": 0.06, "onset_of_direct_absorption_at_10_per_μm_eV": 6.12, "direct_absorption_at_589_nm_per_μm": 0, "efficiency_of_an_ideal_solar_cell_0.5_μm_thick_by_direct_absorption_percent": 0.5}, "ground_state": {"method": "r²SCAN", "program": "dft", "energy_above_hull_meV_per_atom": 19, "magnetic_order": "none"}, "notes_on_the_results": {"notes": ["Every transition is moved up by 1.01 eV, which makes the least direct gap 3.68 eV, as in HSE06. The band gap in HSE06 is 3.65 eV, and without phonons nothing is absorbed between the two.", "The transition across r²SCAN's least direct gap, at Γ, is allowed: its Kane energy 2|p|²/m is 1.12 eV, as a mean over polarisations. That is summed over the 3 transitions within about 0.03 eV of the lowest.", "Up to 11 eV, the mean ε₂, smoothed by 0.1 eV, has 5 peaks, of which the lowest in energy and the most prominent are 0.30 at 4.5 eV, 1.7 at 7.5 eV, 2.7 at 9.6 eV and 1.8 at 10.7 eV."]}, "run_times": {"this_property": ["HSE06 single point (13 atoms, 4×4×4 k-mesh): 23 s on 16 vCPUs (Intel Xeon).", "r²SCAN single point with independent-particle optics (13 atoms, 5×5×5 k-mesh, 97 bands, k·p interpolation between the k-points): 30 s on 4 vCPUs (Intel Xeon).", "r²SCAN single point with independent-particle optics (13 atoms, 5×5×5 k-mesh, 1 k-point for the optics, 23 empty bands): 13 s on 4 vCPUs (Intel Xeon).", "Together these used 9.0 vCPU-minutes."]}}